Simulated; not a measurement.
{"formula": "CsK2TcO4", "space_group": "I-42m", "property": "band gap and magnetic moments under pressure", "method": {"name": "r²SCAN, from cells of slightly less and more volume with the shape and atoms relaxed, at 0 K", "program": "dft", "known_error": "In our tests of r²SCAN on nine mostly stiff crystals without moments, the gap's dE/d ln V was on average 1.0 eV from the measured one and its dE/dP 7 meV per GPa, though a soft crystal's error per GPa can be many times that, and those tests say nothing of a magnet's slopes."}, "notes": ["The remaining notes are on the crystal's structure and ground state.", "r²SCAN can choose the wrong magnetic order, or give one to a crystal that really has none."], "caution": "Some of these results are doubtful; see the notes after them.", "values": {"gap_slope_with_pressure_meV_per_GPa": null, "gap_slope_with_log_volume_eV": null, "least_direct_gap_slope_with_log_volume_eV": null, "log_moment_slope_with_log_volume": 0.03, "hydrostatic_bulk_modulus_GPa": 31.4}, "structure": {"cell": {"a": 6.54, "c": 7.87}, "sites": [["Cs", "2a", 0, 0, 0], ["K", "4d", 0, 0.5, 0.25], ["Tc", "2b", 0, 0, 0.5], ["O", "8i", 0.1659, 0.1659, 0.3722]], "relaxed_in": "r²SCAN", "starting_structure": "a calculated one from the Alexandria database"}, "ground_state": {"method": "r²SCAN", "program": "dft", "energy_above_hull_meV_per_atom": 0, "band_gap_eV": 1.42, "magnetic_order": "antiferromagnetic"}, "notes_on_the_results": {"notes": ["With 2% less and more volume (steps of 0.02 in ln V), and the shape and atoms relaxed, in the same magnetic order, the pressure changes by +0.66 and −0.60 GPa, which is a bulk modulus of 31.4 GPa. Each 1% of volume changes a by 0.19% and c by 0.63%.", "The r²SCAN gap changes by +23 meV when squeezed and by −38 meV when stretched. Those make no single slope. The squeezed side alone gives a dE/d ln V of −1.14 eV and the stretched side −1.91, and neither counts as a result.", "The least direct gap changes by +23 meV when squeezed and by −38 meV when stretched. Those make no single slope. The squeezed side alone gives a dE/d ln V of −1.15 eV and the stretched side −1.92, and neither counts as a result.", "The integral of the spin density's size, which is 0.26 μB per atom, changes by −0.06% when squeezed and by +0.04% when stretched, so d ln m/d ln V is 0.03.", "The remaining notes are on the crystal's structure and ground state.", "Without a U, the gap in r²SCAN of a compound with moments on an open d shell can be several times too narrow."]}, "run_times": {"this_property": ["r²SCAN relaxation in a fixed cell, 8 runs (16 atoms, 108 k-points, spin-polarised): from 18 s (1 step) to 43 s (5 steps) on 16 vCPUs (Intel Xeon), summing to 3.8 min.", "r²SCAN single point with band energies, 3 runs (16 atoms, 108 k-points, bands at 41 k-points, spin-polarised): 27 to 34 s each on 16 vCPUs (Intel Xeon), summing to 91 s.", "Together these used 86 vCPU-minutes."]}}